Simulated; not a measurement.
{"step": "NH* + O* → OH* + N*", "face": "RuAl(100)", "about": "Part of a network of reactions for the thermal atomic layer deposition of RuAl on itself. The slab was cut from the crystal at rev-vdW-DF2's lattice (a = 2.993 Å), and is 8.8 Å thick, with its lowest 57% of atoms held and Al outermost. In rev-vdW-DF2 it had the lowest surface energy of 8 endings of 5 low-index faces that aren't polar, each in its smallest cell, at chemical potentials midway between those of the film's equilibria with its two neighbouring solids. In rev-vdW-DF2's tests of this slab with Cl, CO and an adatom, a finer k-mesh than the energies' moved an energy of adsorption by up to 0.02 eV (0.9%), a wider cell (where the site was the same) by 0.02 eV (0.9%), and more held layers by 0.02 eV (1.2%), where the percentages are of those energies' mean size.", "method": "Plane-wave PAW DFT in our DFT code. rev-vdW-DF2 made the structures and vibrations, from starts that learned potentials proposed, and r²SCAN+rVV10, optB88-vdW and RPBE are single points on those structures. optB88-vdW is close kin to rev-vdW-DF2, so their agreement shows little, and RPBE has no dispersion, so it binds large fragments too weakly. A star marks what is adsorbed. Each fragment is alone in its cell on a clean face, where a film that grows is crowded and rough. Energies are electronic, with no zero-point energy unless they say so. The slab is Al48Ru36, with its lowest 48 atoms held, in a cell of 1.07 nm² by 25 Å, with a dipole correction. Its k-mesh is 2×2 shifted for structures and 3×3 for energies, which are extrapolated from a Gaussian smearing of 0.2 eV. Each energy had a search for lower electronic states. rev-vdW-DF2's also tested for a magnet, and the other methods have spin only where it found one. Wavenumbers are with the slab held still, so by the reduced mass the stretch of a bond to one of its atoms is too low, by up to about half where that atom is much the lighter. Reactants and products are each at their lowest found, and apart, from runs that aren't among those timed here. Atoms count as bonded within 1.22 times the sum of their covalent radii plus 0.1 Å, and hollows of different stacking aren't told apart.", "search": "The learned potential PET-MAD began 18 scans and 40 guesses with the bonds half made, and refined the lowest, which it also tried at 24 other places. Another learned potential climbed from 32 copies of the lowest tops. DFT tried 2 of the lowest paths, and a lower one may exist. Moves between sites and conformers are taken to be faster than the step. One calculator jumped between all these structures, which is the likely cause of any warning on its trajectory's energy.", "known_errors": ["Against 15 barriers of small molecules on Ru, Rh, Ir and NiAl, derived from measurements (three are those of functionals that match molecular beams, one of them RPBE), the mean absolute error was 0.41 eV (46% of the mean size) in rev-vdW-DF2, 0.50 (55%) in r²SCAN+rVV10, 0.35 (39%) in optB88-vdW and 0.16 (18%) in RPBE. On average rev-vdW-DF2 put the 7 from the gas 0.56 eV (77%) too low, the 5 splittings on the surface 0.29 eV (31%) too low and the 3 recombinations 0.28 eV (22%) too high. In rev-vdW-DF2, 29 differences between them of over 0.2 eV (0.87 on average) were 58% off, and 86% had the right sign. So rev-vdW-DF2 missed our pass mark (0.2 eV and 25%, with differences under 50% off and 85% right in sign). RPBE met it. Trends between faces are barely tested. No measured case had a halogen, a precursor or a large ligand, or was on Mo or a silicide.", "A random 162 steps were searched again on PET-MAD alone, about three times as hard and from another seed. In rev-vdW-DF2 its top was over 0.1 eV lower (about 14% of a typical barrier) in 24, and that much higher in 11. Only 10 of the lower ones were converged saddles that lead to the products, and those were at most 0.5 eV lower.", "As a test of the program alone, VASP made r²SCAN+rVV10 single points on the same structures for 1099 steps of smaller fragments without spin. Its barriers differed from our DFT code's by a mean 0.004 eV (0.6% of their mean size), and by at most 0.03."], "outcome": "The top is a saddle that was converged on DFT's forces, with a negative curvature along its mode. DFT relaxations from its two sides gave the structures before and after it. Those could stop at 0.05 eV/Å, so either may be a shelf and no true minimum.", "top_above_the_reactants_eV": {"rev-vdW-DF2": 0.66, "r²SCAN+rVV10": 0.62, "optB88-vdW": 0.72, "RPBE": 0.72, "range": "0.10 eV, 15% of their mean size (0.10 eV without RPBE)"}, "reaction_energy_eV": {"rev-vdW-DF2": 0.21, "r²SCAN+rVV10": 0.21, "optB88-vdW": 0.29, "RPBE": 0.12, "range": "0.17 eV, 82% of their mean size (0.08 eV without RPBE)", "signs": "agree"}, "rates": {"about": "By transition-state theory, at kT/h over the highest in free energy of the top and the two sides, with no tunnelling, diffusion or count of equivalent paths. Where two fragments meet, a constant is per site, and is to be multiplied by both coverages. The adsorbate's atoms vibrate harmonically on a rigid slab, with imaginary modes and those under 50 cm⁻¹ raised to that, which understates the entropy of what is loosely bound.", "°C": [200, 300, 400], "forward": {"rev-vdW-DF2_zero_point_change_to_the_top_eV": -0.09, "rev-vdW-DF2_prefactor_over_the_top_at_300_°C_per_s": "2.7e+12", "log10_rate_constant_per_s": {"rev-vdW-DF2": [6.4, 7.5, 8.2], "r²SCAN+rVV10": [6.8, 7.8, 8.5], "optB88-vdW": [5.8, 7.0, 7.8], "RPBE": [5.7, 6.9, 7.7], "range": [1.1, 0.9, 0.8], "range_without_RPBE": [1.0, 0.8, 0.7]}}, "backward": {"rev-vdW-DF2_zero_point_change_to_the_top_eV": -0.08, "rev-vdW-DF2_prefactor_over_the_top_at_300_°C_per_s": "2.7e+12", "log10_rate_constant_per_s": {"rev-vdW-DF2": [8.5, 9.2, 9.6], "r²SCAN+rVV10": [8.9, 9.5, 9.9], "optB88-vdW": [8.7, 9.3, 9.8], "RPBE": [6.8, 7.8, 8.5], "range": [2.1, 1.7, 1.4], "range_without_RPBE": [0.4, 0.3, 0.3]}}}, "in_rev-vdW-DF2": {"apart": {"NH*": "N to 2 Al", "O*": "O to 2 Al", "N*": "N to 4 Al and 1 Ru", "OH*": "O to 2 Al"}, "along_the_path": {"before": {"eV_against_the_top_on_the_structures_mesh": -0.72, "parting_N1–H2_Å": 1.03, "forming_H2–O3_Å": 2.27, "bonded": "N to 2 Al; O to 2 Al"}, "top": {"eV_against_the_top_on_the_structures_mesh": 0.0, "parting_N1–H2_Å": 1.43, "forming_H2–O3_Å": 1.13, "bonded": "N to 2 Al; O to 2 Al"}, "after": {"eV_against_the_top_on_the_structures_mesh": -0.27, "parting_N1–H2_Å": 2.25, "forming_H2–O3_Å": 0.98, "bonded": "N to 2 Al and 2 Ru; O to 2 Al"}}, "at_the_top": {"bonds_to_the_slab_Å": {"N1–Al(s)": [1.82, 1.82], "O3–Al(s)": [1.89, 1.89]}, "own_bonds_Å": {"H2–O3": 1.13}, "bader_charge_e": -2.85, "bader_charges_e": {"N1": -1.86, "H2": 0.54, "O3": -1.52}, "work_function_eV": {"clean": 3.36, "with_it": 3.94}, "largest_move_of_a_slab_atom_Å": 0.19, "wavenumbers_cm-1": "709i 178 343 359 479 685 739 1302 1450", "structure_Å": "N1 0.00 0.00 0.97; H2 0.74 1.11 1.51; O3 1.36 2.04 1.43; Al(s) -1.54 0.50 0.14; Al(s) 1.06 -1.23 0.14; Al(s) 0.32 2.92 0.12; Al(s) 2.57 1.42 0.12"}}, "notes_on_the_results": {"doubts": ["The minimum just before the top, with the reactants side by side, lies 0.12 eV below them apart, so the barrier from there is that much higher."]}, "run_times": ["a search for a fragment's poses with the learned potential PET-MAD (86 atoms): 105 s on 16 vCPUs (AMD EPYC).", "a search for a step's saddles with the learned potential PET-MAD (87 atoms): 718 s on 16 vCPUs (AMD EPYC).", "rev-vdW-DF2 search for a saddle and its ends in our DFT code, with the learned potential PET-MAD choosing the steps (87 atoms): 593 s on 16 vCPUs (AMD EPYC).", "rev-vdW-DF2 relaxation of a slab in our DFT code (84 atoms): 28 s on 16 vCPUs (AMD EPYC).", "rev-vdW-DF2 single point on a slab in our DFT code, with a search for lower electronic states, 3 runs (84 to 87 atoms): 19 to 294 s each on 16 vCPUs (AMD EPYC).", "r²SCAN+rVV10 single point on a slab in our DFT code, with a search for lower electronic states, 2 runs (84 to 87 atoms): 89 to 171 s each on 16 vCPUs (AMD EPYC).", "optB88-vdW single point on a slab in our DFT code, with a search for lower electronic states, 2 runs (84 to 87 atoms): 42 to 58 s each on 16 vCPUs (AMD EPYC).", "RPBE single point on a slab in our DFT code, with a search for lower electronic states, 2 runs (84 to 87 atoms): 21 to 46 s each on 16 vCPUs (AMD EPYC).", "searches for saddles and their ends with a learned potential, and not DFT (87 atoms): 6 s on one shared H100.", "rev-vdW-DF2 force constants of an adsorbate by finite differences in our DFT code (87 atoms): 288 s on 16 vCPUs (AMD EPYC)."]}